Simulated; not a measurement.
{"formula": "Co3Nb(PO4)4", "space_group": "Pm", "property": "effective masses", "method": {"name": "r²SCAN+U without spin–orbit coupling or phonons, as the bare bands' conductivity masses, averaged over each edge's carriers at 300 K", "program": "The DFT code and BoltzTraP2 26.3.1"}, "notes": ["A carrier's mass is the harmonic mean over directions.", "The distance to the next band is the least at one k-point, among the states within 0.1 eV of the edge.", "The masses are averaged over magnetic domains.", "The moments are held in their order, which a real crystal may have lost at 300 K. Another order, even of nearly the same energy, can halve or double a heavy mass.", "Values are capped at 50 mₑ. A heavier mass is only rough, and the interpolation's noise can make it far too light.", "These masses can depend strongly on the U, and with the same U two codes differed by a quarter in one of our tests. Real carriers in such a crystal may hop as small polarons, which are left out.", "The remaining notes are on the crystal's structure and ground state.", "In our tests on oxides, the gap in r²SCAN with a U missed measured ones by 0.5 eV on average, and was about as often too wide as too narrow.", "r²SCAN+U can choose the wrong magnetic order, or give one to a crystal that really has none."], "caution": "Some of these results are doubtful; see the notes after them.", "values": {"electron_mass_mₑ": "over 50", "electron_masses_by_direction_mₑ": {"at 23° from [101]": "over 50", "at 14° from [10−1]": "over 50", "along b": "over 50"}, "electron_density_of_states_mass_mₑ": 22, "effective_density_of_conduction_states_at_300_K_per_cm3": 2.5e+21, "distance_to_the_next_conduction_band_of_its_spin_eV": 0.12, "hole_mass_mₑ": "over 50", "hole_masses_by_direction_mₑ": {"at 5° from the normal to the bc plane": "over 50", "along b": "over 50", "at 5° from c": "over 50"}, "hole_density_of_states_mass_mₑ": 17, "effective_density_of_valence_states_at_300_K_per_cm3": 1.7e+21, "distance_to_the_next_valence_band_of_its_spin_eV": 0.15}, "structure": {"cell": {"a": 4.913, "b": 5.899, "c": 9.845, "beta": 90.84}, "sites": [["Co", "1a", 0, 0, 0], ["Co", "1a", 0.3856, 0, 0.4825], ["Co", "1b", 0.5191, 0.5, 0.0327], ["Nb", "1b", 0.9048, 0.5, 0.546], ["P", "1a", 0.566, 0, 0.1675], ["P", "1a", 0.8789, 0, 0.6797], ["P", "1b", 0.0536, 0.5, 0.8686], ["P", "1b", 0.319, 0.5, 0.355], ["O", "1a", 0.1777, 0, 0.6517], ["O", "1a", 0.257, 0, 0.1382], ["O", "1a", 0.6046, 0, 0.3209], ["O", "1a", 0.7989, 0, 0.8259], ["O", "1b", 0.1141, 0.5, 0.7065], ["O", "1b", 0.2914, 0.5, 0.2066], ["O", "1b", 0.6156, 0.5, 0.4074], ["O", "1b", 0.7493, 0.5, 0.8704], ["O", "2c", 0.1662, 0.3026, 0.4314], ["O", "2c", 0.1969, 0.2921, 0.9287], ["O", "2c", 0.7112, 0.2025, 0.0985], ["O", "2c", 0.7366, 0.207, 0.6016]], "relaxed_in": "r²SCAN+U (U = 2.3 eV on Co)", "starting_structure": "a calculated one from the Alexandria database"}, "ground_state": {"method": "r²SCAN+U", "program": "dft", "energy_above_hull_meV_per_atom": 75, "magnetic_order": "antiferromagnetic", "kind_of_order_is_decided_in_this_method": false}, "notes_on_the_results": {"notes": ["Electrons: 680 mₑ at 23° from [101], 920 at 14° from [10−1] and 1400 along b, with a harmonic mean of 920. Their density-of-states mass, with all bands and valleys, is 21.6 mₑ. At the edge's own wavevector, the next band of its spin lies 0.13 eV higher. Among the states within 0.1 eV of the edge, that vertical distance falls to about 0.12 eV.", "Holes: 67 mₑ at 5° from the normal to the bc plane, 110 along b and 120 at 5° from c, with a harmonic mean of 93. Their density-of-states mass, with all bands and valleys, is 16.5 mₑ. At the edge's own wavevector, the next band of its spin lies 0.23 eV lower. Among the states within 0.1 eV of the edge, that vertical distance falls to about 0.15 eV.", "The gap of these bands, 0.88 eV, is well under HSE06's, 1.82, but HSE06 can overstate the gaps of such compounds, so either may be the nearer.", "The magnetic cell is twice as large as the crystal's primitive cell. That folds the bands, so the next band can be the same one, brought from another wavevector."], "on_the_method": {"known_error": "We have no test on magnets or on bands as narrow as its electrons' and holes', whose masses depend strongly on the functional and the U, and whose real carriers often hop as small polarons."}}, "run_times": {"this_property": ["r²SCAN+U single point with band energies, 4 runs (48 atoms, 64 k-points, spin-polarised): from 2.7 min (bands at 40 k-points) to 14 min (bands at 320 k-points) on 16 vCPUs (AMD EPYC), summing to 29 min.", "BoltzTraP2, band interpolation and Boltzmann transport (48 atoms, 8 bands, 56 irreducible k-points): 3 s on 4 vCPUs (Intel Xeon).", "Together these used 7.8 vCPU-hours."]}}